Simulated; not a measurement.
{"subject": "Segregation of F to the coincidence interface of Ru(0001) with β-Si3N4(0001)", "series": ["Guests at the coincidence interface of Ru(0001) with β-Si3N4(0001), in which the guest changes", "F at the interfaces of Ru (hcp), in which the other material or the faces that meet changes"], "method": "Plane-wave PAW r²SCAN in our DFT code, at a cutoff of 570 eV, with no spin–orbit coupling, zero-point energy or entropy. The periodic cell has 318 sites and one guest for every 1.58 nm² of the interface, 13.5 Å from its images. Its size is fixed, and its second interface, whose atoms are held, is 12.5 Å away across the Ru. The learned potential PET-MAD proposed forms at the interface from 84 starts. r²SCAN relaxed 8 of those forms, mostly the likeliest to be lowest. The perfect crystal, in a cell of 96 sites, was searched likewise. The starts had the guest both on sites and in holes, and an atom that it replaces goes to the perfect crystal. A guest beside a vacancy wasn't tried, and a large one may lie lower there. Nor was it tried on the sites of the Si3N4 or inside that, where it may lie lower. Relaxations ran to 0.015 eV/Å, looser than the program's default, on 2 k-points with a Gaussian smearing of 0.25 eV. Each energy is a single point on 16 k-points, at a smearing of 0.15 eV, with a search for lower electronic states, extrapolated to no smearing. In those the program solves a few k-points and interpolates to the rest, which isn't its default, and the search's trials take a coarser mesh. The other cells' meshes are about as dense. The other methods are such single points on r²SCAN's lowest structures, scaled to their own volume of Ru: PBEsol (510 eV, lengths × 0.9954) and RPBE (510 eV, lengths × 1.0116). Neighbours are an element's atoms up to 1.25 times as far as its nearest. A segregation energy is a form's energy less that of the guest's lowest form in the perfect crystal, so a negative one means that the interface binds it. Whether the guest would dissolve or precipitate isn't tested.", "known_errors": "In our tests on 6 cases at interfaces, twice the area moved the lowest segregation energy by 0.04 eV on average (8% of the mean size, and at most 0.11 eV), and the change in the work of separation by 0.07 eV on average (8% of the mean size, and at most 0.18 eV). Harder searches on other potentials found a form over 0.05 eV lower, in the bulk or at the interface, in none of 20 random cases, and on the faces in 4 of 20. None of those tests had a compound wire or SiO2. ", "lab_check": "Too few measurements could be compared to pass or fail our segregation energies at interfaces. Against the only one, a loosely measured enthalpy at Al's interface with Al₂O₃, r²SCAN bound the guest too weakly, by 57% of the measured size.", "clean_interface": {"method": "r²SCAN", "surface_cells_of_wire_and_partner": [25, 3], "angle_between_their_shortest_lattice_vectors_deg": 30.0, "wire_strain_percent": 0, "partner_principal_strains_percent": [2.6, 2.6], "wire_thickness_A": 12.5, "partner_thickness_A": 12.0, "wire_atoms_in_a_full_layer": 25, "wire_atoms_added_at_the_interface": 0, "wires_outer_layers": [{"atoms": 25, "spacing_from_the_partners_first_layer_A": 2.01}], "pairs_across_the_interface": {"Ru-N": {"shortest_A": 2.09, "within_2.6_A": {"pairs_per_nm2": 11.4, "mean_A": 2.26}}, "Ru-Si": {"shortest_A": 2.3, "within_3.08_A": {"pairs_per_nm2": 17.1, "mean_A": 2.69}}}, "work_of_separation_J_m2": 2.63, "work_of_parting_one_layer_within_the_wire_J_m2": 5.14, "found_by": "learned potentials' searches over translations and the number of the wire's atoms, with the lowest forms relaxed in r²SCAN. The orientation and termination were chosen, and the interface was kept sharp."}, "in_the_perfect_crystal": [{"form": "in place of Ru", "r²SCAN": {"site_without_the_guest": {"neighbours": "12 Ru at a mean 2.67 Å", "Voronoi_volume_A3": 13.5}, "guest_off_that_site_A": 0.73, "guest_to_neighbours_A": {"Ru": [2.14, 2.15, 2.15]}, "guest_Voronoi_volume_A3": 13.5, "largest_move_of_the_host_A": 0.06, "guest_Bader_charge_e": -0.68}}, {"form": "interstitial", "r²SCAN": {"nearest_site_of_the_clean_cell_A": 1.68, "guest_to_neighbours_A": {"Ru": [1.99, 1.99, 1.99, 2.32, 2.32, 2.32]}, "guest_Voronoi_volume_A3": 9.9, "largest_move_of_the_host_A": 0.3, "guest_Bader_charge_e": -0.73, "above_the_lowest_eV": 1.62}}], "at_the_interface": [{"form": "in place of Ru, on the plane", "such_places_per_nm2": 1.89, "r²SCAN": {"site_without_the_guest": {"neighbours": "1 Si at a mean 2.30 Å, 9 Ru at a mean 2.63 Å and 5 N at a mean 3.41 Å", "Voronoi_volume_A3": 13.3}, "guest_off_that_site_A": 1.14, "guest_to_neighbours_A": {"Si": [1.6]}, "guest_Voronoi_volume_A3": 14.3, "largest_move_of_the_host_A": 0.13, "guest_Bader_charge_e": -0.92, "segregation_energy_eV": -4.28}}, {"form": "interstitial, 0.9 Å from the plane, towards the Si3N4", "such_places_per_nm2": 1.89, "r²SCAN": {"nearest_site_of_the_clean_cell_A": 1.91, "guest_to_neighbours_A": {"Si": [1.85], "Ru": [2.07], "N": [2.41, 2.44, 2.62]}, "guest_Voronoi_volume_A3": 15.0, "largest_move_of_the_host_A": 0.52, "guest_Bader_charge_e": -0.81, "segregation_energy_eV": -4.14}}, {"form": "interstitial, 0.7 Å from the plane, towards the Si3N4", "such_places_per_nm2": 1.89, "r²SCAN": {"nearest_site_of_the_clean_cell_A": 1.77, "guest_to_neighbours_A": {"Si": [1.75], "Ru": [1.99], "N": [2.2, 2.48, 2.56, 2.56, 2.69]}, "guest_Voronoi_volume_A3": 11.1, "largest_move_of_the_host_A": 0.27, "guest_Bader_charge_e": -0.85, "segregation_energy_eV": -3.59}}, {"form": "interstitial, 0.3 Å from the plane, towards the Si3N4", "such_places_per_nm2": 0.63, "r²SCAN": {"nearest_site_of_the_clean_cell_A": 1.94, "guest_to_neighbours_A": {"Ru": [2.12, 2.12, 2.12], "N": [2.24, 2.7, 2.7, 2.71], "Si": [2.72, 2.72, 2.73]}, "guest_Voronoi_volume_A3": 11.9, "largest_move_of_the_host_A": 0.3, "guest_Bader_charge_e": -0.69, "segregation_energy_eV": -3.48}}, {"form": "in place of Ru, on the plane", "such_places_per_nm2": 1.89, "r²SCAN": {"site_without_the_guest": {"neighbours": "2 N at a mean 2.61 Å, 2 Si at a mean 2.66 Å and 9 Ru at a mean 2.70 Å", "Voronoi_volume_A3": 13.4}, "guest_off_that_site_A": 1.34, "guest_to_neighbours_A": {"Si": [1.64], "Ru": [2.23, 2.64, 2.75]}, "guest_Voronoi_volume_A3": 14.1, "largest_move_of_the_host_A": 0.27, "guest_Bader_charge_e": -0.9, "segregation_energy_eV": -3.47}}, {"form": "interstitial, on the plane", "such_places_per_nm2": 0.63, "r²SCAN": {"nearest_site_of_the_clean_cell_A": 1.96, "guest_to_neighbours_A": {"Ru": [2.06, 2.06, 2.06], "N": [2.34, 2.7, 2.71, 2.71]}, "guest_Voronoi_volume_A3": 12.5, "largest_move_of_the_host_A": 0.17, "guest_Bader_charge_e": -0.67, "segregation_energy_eV": -3.34}}, {"form": "in place of Ru, on the plane (the roomiest site)", "such_places_per_nm2": 1.89, "r²SCAN": {"site_without_the_guest": {"neighbours": "9 Ru at a mean 2.66 Å, 4 N at a mean 3.35 Å and 2 Si at a mean 3.29 Å", "Voronoi_volume_A3": 15.1}, "guest_off_that_site_A": 1.34, "guest_to_neighbours_A": {"Ru": [2.06, 2.09], "N": [2.56, 2.67, 2.71]}, "guest_Voronoi_volume_A3": 15.5, "largest_move_of_the_host_A": 0.1, "guest_Bader_charge_e": -0.68, "segregation_energy_eV": -3.02}}, {"form": "off its site, 0.6 Å from the plane, towards the Si3N4, with one Ru site (the tightest) left empty 2.4 Å away", "such_places_per_nm2": 1.89, "r²SCAN": {"site_without_the_guest": {"neighbours": "1 N at a mean 2.09 Å, 1 Si at a mean 2.44 Å and 9 Ru at a mean 2.68 Å", "Voronoi_volume_A3": 12.8}, "guest_off_that_site_A": 2.35, "guest_to_neighbours_A": {"Si": [2.02], "Ru": [2.11, 2.24], "N": [2.44, 2.51, 2.64]}, "guest_Voronoi_volume_A3": 14.4, "largest_move_of_the_host_A": 0.55, "guest_Bader_charge_e": -0.78, "segregation_energy_eV": -2.85}}], "lowest_form": {"segregation_energy_eV": {"r²SCAN": -4.28, "RPBE": -4.03}, "agreement": "The methods agree on the sign. In r²SCAN and RPBE the interface binds the guest. They span 0.25 eV, or 6% of the largest.", "second_code": "On the same structures and the relaxations' k-points, VASP's r²SCAN differs from our DFT code's by +0.022 eV, or 0.5% of the value."}, "cohesion": {"method": "The cell is parted between its two materials by 13 Å of vacuum, with a dipole correction, and relaxed. The change in the work of separation is the guest's energy on the faces less that in its lowest form at the interface (Rice and Wang's measure), so a positive one strengthens it and a negative one embrittles it. This is ideal brittle parting, with no plasticity, and it matters only as far as the guest gathers there. r²SCAN relaxed 6 of the potential's forms on the faces. The two materials stay joined at the cell's second interface.", "lab_check": "This sort missed its lab check, of the sign of a guest's effect on adhesion. With the guest in the lowest form that counted on either face, r²SCAN (in some cases r²SCAN+rVV10) had the right sign in 12 of 13 cases where it lowers a measured adhesion, and in 6 of 11 where it raises one (3 of 11 before we found values on oxides' faces unsound, and stopped counting them). With the guest kept on the wire's face those were 9 of 13 and 9 of 11. Most of the measurements are loose, and a bare face can be far more reactive than a real one.", "doubts": ["Some of these results are doubtful; see the notes after them."], "with_the_guest_on_the_face_of_the_wire": {"form": "added, 1.7 Å beyond the outermost plane of the face of Ru", "r²SCAN": {"guest_to_neighbours_A": {"Ru": [2.25, 2.26, 2.27]}, "largest_move_of_the_host_A": 0.04, "guest_Bader_charge_e": -0.68, "change_in_work_function_eV": 0.08, "segregation_energy_eV": -5.03}, "change_in_work_of_separation_eV_per_guest": {"r²SCAN": -0.75, "RPBE": -0.92}, "at_this_coverage": {"r²SCAN": {"J_m2": -0.08, "percent_of_the_clean_work": -2.9}}, "agreement": "The methods agree on the sign. In r²SCAN and RPBE it lowers the work of this parting, which isn't the easiest. They span 0.17 eV, or 18% of the largest."}, "with_the_guest_on_the_face_of_the_other_material": {"form": "added, 1.1 Å beyond the outermost plane of the face of Si3N4", "r²SCAN": {"guest_to_neighbours_A": {"Si": [1.58]}, "largest_move_of_the_host_A": 0.35, "guest_Bader_charge_e": -0.87, "change_in_work_function_eV": 1.25, "segregation_energy_eV": -6.53}, "change_in_work_of_separation_eV_per_guest": {"r²SCAN": -2.25, "RPBE": -2.43}, "at_this_coverage": {"r²SCAN": {"J_m2": -0.23, "percent_of_the_clean_work": -8.7}}, "agreement": "The methods agree on the sign. In r²SCAN and RPBE it lowers the work of separation of the interface. They span 0.18 eV, or 7% of the largest."}, "notes_on_the_results": {"doubts": ["So its faces are metastable, and the value of a guest that disturbs them is unsure by up to about 0.7 eV.", "The bare Si3N4 is rough and soft. "]}}, "structure": {"about": "The lowest form at the interface, relaxed in r²SCAN, in Å, from the guest outwards. The interface is normal to z.", "cell": [[13.522, 0.0, 0.0], [-6.761, 11.71, 0.0], [0.0, 0.0, 24.551]], "atoms": "F 0.00 0.00 0.00; Si -1.02 -0.12 1.23; Ru 0.97 2.15 -0.87; N 2.06 -1.21 1.06; N -0.05 -0.12 2.62; Ru 2.46 -0.33 -0.84; N -1.99 1.32 1.12; N -2.01 -1.50 1.02; Ru -1.80 2.07 -0.99; Ru 1.09 -2.57 -0.89; N 0.39 2.77 1.09; Si 1.69 -0.31 2.49; Ru -1.68 -2.53 -0.86; Ru -0.34 1.27 -2.98; Ru -3.14 -0.30 -0.84; Ru 1.01 -1.00 -2.95; Si -1.30 2.98 1.13; Ru -1.67 -1.02 -2.98; N 2.41 1.29 2.43; Si 1.38 2.72 2.49; Ru 2.35 1.29 -2.92; Si 2.75 -2.79 1.14; Si -3.78 1.02 1.14; Si -1.08 -0.13 4.01; Si -2.59 -2.40 2.42; Ru 3.76 2.14 -0.86; Ru -0.33 -3.33 -2.93; Ru -3.11 1.26 -2.97; Ru -0.29 4.38 -0.90; N 2.17 -1.19 3.93; N -2.12 1.29 3.94; N -2.10 -1.58 3.92; Ru 3.87 -2.61 -0.96; N 0.37 2.73 3.93; Ru 0.97 3.60 -3.04; Ru 3.70 -1.04 -3.03; N -1.87 3.82 2.52; Ru -0.22 -4.86 -0.89; N 2.31 -3.68 2.54; Ru 2.33 4.34 -1.06; Ru -1.70 3.68 -3.00; N -4.35 0.18 2.55; Si 4.17 1.45 2.47; Ru -0.34 -0.26 -5.07; Ru -4.53 2.17 -0.89; Si -1.39 2.92 3.95; Ru 2.38 -3.39 -2.98; Ru 5.00 -0.22 -1.05; N -1.94 -4.02 2.55; Ru -4.40 -2.59 -0.92; N 0.20 -5.16 1.15; N -4.47 2.59 1.16; N 4.52 -2.55 1.18; Si -1.51 -4.98 1.16; N 4.76 2.25 1.05; Ru -3.03 -3.36 -2.93; Ru -4.43 -1.02 -2.92; N 2.38 4.14 2.57; N -0.08 -0.15 5.43; Ru -3.08 4.40 -0.95; N 4.87 -0.13 2.57; Si 5.32 -0.93 1.11; Ru 2.37 -4.94 -0.94; N -4.34 -2.60 2.32; Ru 1.01 2.07 -5.12; Si 1.68 -0.32 5.37; Ru 2.36 -0.25 -5.11; Si 2.88 -2.81 3.95; Si -3.88 1.10 3.97; Ru -1.70 2.08 -5.08; Ru -3.05 -4.81 -0.80; Si 2.84 4.93 1.10; Ru 1.02 -2.58 -5.09; Si 1.30 -5.13 2.45; Ru -5.82 -0.29 -0.82; Ru -3.05 -0.27 -5.08; Ru -1.70 -2.59 -5.08; N 2.39 1.29 5.35; Ru 3.71 3.63 -3.02; Ru 5.05 1.36 -3.02; Si -5.41 -1.22 2.44; Si 1.35 2.72 5.37; Si -2.61 -2.42 5.36; N 0.36 -5.10 3.94; Si -1.39 -4.89 3.97; Ru -4.42 3.64 -2.97; Si -2.60 5.44 2.44; Ru 1.01 -5.71 -2.97; N 4.66 2.33 3.92; Ru -1.69 -5.65 -2.96; Si -5.02 3.55 2.45; N -4.58 2.71 3.94; Ru -5.80 1.31 -2.93; N 4.65 -2.63 3.94; Ru 3.70 2.08 -5.11; Si 5.37 -1.01 3.97; Ru -0.34 4.43 -5.12; N -1.88 3.78 5.38; Ru 3.73 -2.62 -5.10; Ru 5.13 -3.43 -2.97; N 2.38 -3.65 5.38; Si 4.15 1.48 5.35; Si -1.08 -0.13 6.86; N -4.38 0.25 5.41; N -1.88 -4.03 5.40; Si 5.70 -3.91 1.15; Si 2.90 5.02 3.97; Ru -4.42 2.08 -5.08; Ru -0.34 -4.92 -5.08; Ru 6.54 -2.62 -0.80; Ru 2.36 4.42 -5.09; Ru 6.43 -1.04 -3.01; N -4.36 5.19 2.37; Ru 5.07 -0.25 -5.09; N 4.73 -5.32 1.15; N 2.38 4.17 5.40; N 2.15 -1.19 6.80; N 7.05 -1.22 1.05; Ru 5.07 -5.08 -0.90; Ru -4.40 -2.60 -5.13; N 4.89 -0.13 5.40; N -2.12 1.29 6.86; N -2.11 -1.57 6.81; Ru -5.72 4.50 -0.91; N 0.36 2.74 6.80; N -4.37 -2.61 5.34; Ru -0.34 1.31 -7.25; Ru 1.02 -1.05 -7.26; Ru -3.06 4.42 -5.10; Ru 3.72 -5.73 -2.97; Ru 2.37 -4.94 -5.09; Si 1.35 -5.09 5.37; Ru -1.68 -1.04 -7.26; Ru -7.20 2.07 -0.84; Si -1.41 2.91 6.82; Ru -5.75 -0.26 -5.08; Ru -3.04 -4.92 -5.08; Si -5.41 -1.18 5.36; Ru 2.37 1.30 -7.24; Si 2.89 -2.80 6.82; Ru -3.04 1.31 -7.22; Si -3.88 1.10 6.86; Ru -0.33 -3.38 -7.23; Si -2.61 5.39 5.36; Si 5.70 -4.05 3.96; N -6.77 3.71 2.53; Ru 1.01 3.64 -7.27; N 4.66 -5.47 3.93; Ru 3.71 -1.05 -7.25; Si -5.08 3.58 5.37; N 7.13 -1.18 3.92; N 6.74 -3.98 2.55; Ru -1.67 3.63 -7.25; N -0.09 -0.14 8.30; Ru 2.37 -3.36 -7.25; Si 1.67 -0.31 8.23; N 0.35 -5.06 6.81; Ru -7.10 3.66 -2.96; Ru -4.39 -1.02 -7.25; Si -1.41 -4.89 6.85; Ru -3.03 -3.39 -7.25; N 4.66 2.33 6.79; Ru 6.44 -2.61 -5.09; N -4.37 5.19 5.35; Si -7.77 3.66 1.13; N -4.62 2.71 6.81; N 2.38 1.30 8.25; N 4.64 -2.61 6.85; Ru 5.09 -4.95 -5.10; Si 5.36 -0.99 6.85; Si 1.34 2.73 8.23; Ru -5.76 4.43 -5.09; Ru 3.73 3.64 -7.25; Ru 5.07 1.31 -7.27; Si 2.88 5.01 6.85; Ru 7.78 -3.41 -2.92; Si -2.62 -2.42 8.24; Ru -7.10 2.09 -5.11; Ru 6.45 -5.74 -2.94; Ru -4.38 3.63 -7.24; N -1.90 3.76 8.24; Ru 1.00 -5.72 -7.24; Si 4.14 1.48 8.22; Ru -0.33 -0.24 -9.32; N 2.39 -3.65 8.25; Ru -5.74 1.30 -7.25; Ru 7.86 -5.00 -0.82; Ru -1.68 -5.73 -7.24; N -4.39 0.25 8.30; N -1.90 -4.02 8.29; Ru 5.06 -3.38 -7.24; N -6.84 3.75 5.38; N 6.68 -4.06 5.41; Si -7.82 3.76 3.94; N 2.38 4.16 8.29; N 4.86 -0.13 8.29; Ru 0.99 2.10 -9.42; N -4.38 -2.61 8.27; Ru 2.37 -0.30 -9.41; Ru -8.54 4.54 -0.96; Ru 6.42 -1.04 -7.26; Si 1.34 -5.07 8.24; Si 5.69 -4.04 6.85; Si 8.49 -4.21 2.44; Ru -1.65 2.09 -9.43; Ru 1.01 -2.62 -9.41; Si -1.07 -0.11 9.77; Ru -2.98 -0.24 -9.37; Ru -1.67 -2.58 -9.39; N 4.66 -5.48 6.80; N 7.12 -1.16 6.81; Si -5.42 -1.18 8.25; Ru 3.73 -5.71 -7.25; N 2.19 -1.19 9.63; N -2.11 -1.51 9.65; N 0.31 2.71 9.63; N -2.15 1.28 9.84; Si -2.62 5.38 8.23; Si -1.44 2.89 9.71; N -8.88 5.04 1.18; Si -5.10 3.58 8.24; Ru 3.76 2.10 -9.41; Ru -0.34 4.44 -9.41; N 9.01 -5.12 1.04; Ru 3.70 -2.59 -9.43; Si 2.91 -2.81 9.71; Ru 7.78 -4.93 -5.09; Ru -4.38 2.06 -9.38; Ru 2.39 4.41 -9.33; Si -3.91 1.09 9.78; Ru -0.35 -4.93 -9.38; Ru 5.05 -0.27 -9.33; Ru -4.39 -2.60 -9.35; N -4.38 5.20 8.27; Ru -3.01 4.43 -9.31; Ru -7.12 3.63 -7.25; Ru 2.35 -4.92 -9.31; Ru -8.44 4.44 -5.11; Si 8.44 -4.23 5.36; N 0.32 -5.08 9.65; N 4.63 2.38 9.63; N 8.93 -5.08 3.92; N -8.86 5.20 3.93; Si -1.42 -4.86 9.78; N -4.59 2.70 9.65; Ru -5.76 -0.26 -9.39; Ru -3.04 -5.00 -9.37; Si -7.84 3.77 6.82; Ru 7.76 -3.39 -7.25; Si 5.32 -0.99 9.77; Ru 9.12 -5.71 -3.01; N 4.66 -2.61 9.84; Si 1.74 -0.35 11.06; N -0.03 -0.08 11.21; Ru 6.42 -5.72 -7.25; N 2.38 1.30 11.01; Si 2.88 4.99 9.77; N -6.86 3.77 8.25; N 6.67 -4.05 8.30; Si 1.27 2.68 11.06; Ru 0.95 -1.10 -11.47; Ru 6.39 -2.57 -9.37; Ru -0.32 1.26 -11.55; Si -2.56 -2.31 11.11; Ru 2.38 1.30 -11.38; Ru -1.68 -1.06 -11.53; Ru 5.10 -4.93 -9.39; Ru -5.75 4.39 -9.31; N -1.91 3.82 11.03; N 2.34 -3.68 11.03; Ru -3.01 1.30 -11.44; Si 4.12 1.57 11.06; Ru -7.07 2.08 -9.41; N -1.75 -3.88 11.20; N 4.65 -5.44 9.65; N 7.05 -1.18 9.65; Si 5.70 -4.05 9.78; Ru -0.42 -3.44 -11.51; Ru 1.01 3.73 -11.47; N -4.60 0.31 11.20; N 2.38 4.07 11.21; N -4.38 -2.61 11.04; Ru -1.69 3.66 -11.49; Ru -4.31 -1.03 -11.35; N 4.78 -0.10 11.21; Ru 3.76 -1.02 -11.55; Si 1.33 -5.04 11.04; Ru 2.37 -3.40 -11.49; Ru -3.06 -3.46 -11.35; N 8.91 -5.09 6.81; N -8.88 5.20 6.85; Si -5.55 -1.17 11.11; Si 8.43 -4.22 8.24; Si -2.59 5.37 11.04; Ru 5.17 1.27 -11.47; Ru -4.36 3.60 -11.33; Ru 3.70 3.65 -11.55; Si -5.13 3.57 11.04; Ru 0.98 -5.72 -11.33; Ru -5.64 1.25 -11.51; Ru -1.69 -5.75 -11.44; Ru 5.07 -3.37 -11.44; N -4.38 5.20 11.04; Ru 9.13 -5.73 -7.27; Si -7.86 3.81 9.71; Ru 7.80 -4.96 -9.40; Ru 3.76 -5.69 -11.33; Ru 6.45 -1.04 -11.53; Ru -8.44 4.39 -9.44; N -6.82 3.75 11.03; N 6.72 -4.25 11.20; Ru -7.07 3.64 -11.49; N 8.95 -5.12 9.65; Ru 7.73 -3.33 -11.35; N -8.90 5.23 9.84; Ru 6.43 -5.62 -11.51; Si 8.48 -4.34 11.11; Ru 9.12 -5.72 -11.53"}, "notes_on_the_results": {"doubts": ["In PBEsol, at the interface, there's no value. Another form or spin state lies over 0.05 eV below r²SCAN's lowest there, in that method."]}, "run_times": ["relaxations with the learned potential PET-MAD, which propose the guest's sites, 4 runs (96 to 318 atoms): 73 to 2,052 s each on 16 vCPUs (AMD EPYC).", "r²SCAN relaxation in our DFT code, 6 runs (96 to 97 atoms): 98 to 581 s each on 8 vCPUs (AMD EPYC).", "r²SCAN single point, with a search for lower electronic states, in our DFT code, 3 runs (96 to 97 atoms): 32 to 35 s each on one H200.", "PBEsol stresses of the perfect crystal, for its lattice, in our DFT code (2 atoms): 13 s on 16 vCPUs (AMD EPYC).", "PBEsol single point, with a search for lower electronic states, in our DFT code, 2 runs (96 atoms): 569 to 677 s each on 8 vCPUs (AMD EPYC).", "RPBE stresses of the perfect crystal, for its lattice, in our DFT code (2 atoms): 13 s on 16 vCPUs (AMD EPYC).", "RPBE single point, with a search for lower electronic states, in our DFT code, 2 runs (96 atoms): 547 to 587 s each on 8 vCPUs (AMD EPYC).", "r²SCAN relaxation in our DFT code, 11 runs (318 to 319 atoms): 438 to 1,521 s each on 16 vCPUs (AMD EPYC, Intel Xeon).", "r²SCAN single point, with a search for lower electronic states, in our DFT code, in which at least one calculation stopped for want of memory: 445 s on 32 vCPUs (Intel Xeon).", "r²SCAN single point, with a search for lower electronic states, in our DFT code, 13 runs (318 to 319 atoms): 113 to 281 s each on one H100.", "r²SCAN relaxation in our DFT code, 9 runs (318 to 319 atoms): 18 to 30 s each on one H100.", "PBEsol single point, with a search for lower electronic states, in our DFT code, 6 runs (318 to 319 atoms): 58 to 146 s each on one H100.", "RPBE single point, with a search for lower electronic states, in our DFT code, 6 runs (318 to 319 atoms): 60 to 135 s each on one H100."]}